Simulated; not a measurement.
{"formula": "La3YSe6", "space_group": "R-3", "property": "electric field gradients and quadrupole couplings", "method": {"name": "r²SCAN+rVV10", "program": "dft", "known_error": "In our tests on 74 crystals, 83 quadrupole couplings of various elements lay typically 10% from the measured ones, and within 25% four times in five, though small ones can be far off."}, "notes": ["The gradients are for atoms at rest. Vzz is the tensor's principal value of largest size. A coupling is the size of eQVzz/h, for the isotope's tabulated quadrupole moment Q (Stone, IAEA, INDC(NDS)-0833, 2021). A site's number counts its element's sites in the structure's order.", "The remaining notes are on the crystal's structure and ground state.", "The gap in r²SCAN+rVV10 is typically 20 to 30% too narrow, by our tests."], "caution": "Some of these results are doubtful; see the notes after them.", "structure": {"cell": {"a": 12.41, "c": 14.558}, "sites": [["La", "18f", 0.0499, 0.2709, 0.2002], ["Y", "3a", 0, 0, 0], ["Y", "3b", 0, 0, 0.5], ["Se", "18f", 0.022, 0.2067, 0.3984], ["Se", "18f", 0.032, 0.1927, 0.8815]], "relaxed_in": "r²SCAN+rVV10", "starting_structure": "a calculated one from the Alexandria database"}, "values": {"sites": {"La": {"Vzz_1e21_V_per_m2": -7.33, "asymmetry": 0.33, "Vzz_axis": "at 81° to its shortest bond (to Se)", "isotope": "139La", "quadrupole_coupling_size_MHz": 36.5, "highest_NQR_line_MHz": 7.74}, "Y1": {"Vzz_1e21_V_per_m2": -1.04, "asymmetry": 0.0}, "Y2": {"Vzz_1e21_V_per_m2": 2.46, "asymmetry": 0.0}, "Se1": {"Vzz_1e21_V_per_m2": -0.51, "asymmetry": 0.93}, "Se2": {"Vzz_1e21_V_per_m2": 2.05, "asymmetry": 0.57}}}, "ground_state": {"method": "r²SCAN+rVV10", "program": "dft", "energy_above_hull_meV_per_atom": 79, "magnetic_order": "none"}, "notes_on_the_results": {"notes": ["Where the asymmetry is near 1, Vzz's sign and axis say little.", "The remaining notes are on the crystal's structure and ground state.", "The crystal lies 79 meV per atom above another structure of this formula, one built by analogy with a form of La₃LuSe₆, in space group Pnnm."]}, "run_times": {"this_property": ["r²SCAN+rVV10 single point with electric field gradients (20 atoms, 54 k-points): 16 s on 16 vCPUs (AMD EPYC)."]}}